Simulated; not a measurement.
{"property": "binding of a point defect to a dislocation", "host": "SiC", "host_structure": "4H", "dislocation": "basal 90° Shockley partial", "burgers_vector": "1/3⟨1-100⟩, 1.78 Å long", "line": "⟨11-20⟩", "glide_plane": "(0001)", "core": "Si core", "form": "glide set, with the double-period reconstruction", "defect": "F in place of C", "series": ["Substitutes for C, and its vacancy, at the basal 90° Shockley partial (Si core; double period) in 4H-SiC, by defect", "F in place of C at the dislocations of 4H-SiC, by dislocation"], "definition": "The defect's energy in the perfect crystal less that at its best place found at the core, each over the same cell without it, so that a positive value means attraction. The defect is defined by the atoms added and removed, and may take any shape. The main value has the Fermi level at the middle of each method's own gap, and on each side the charge that HSE06 makes stable there, among those found. The cores' own bands keep their filling.", "cell": "A periodic cell of 896 atoms, 12.3 Å long along the line, has two straight dislocations of opposite sign, joined by a ribbon of single Shockley stacking fault. Each lies 19 Å from the nearest other, and the cell was strained to cancel its mean stress, except along the line. The two cores are chemically unlike. One dislocation takes the defect.", "method": "Plane-wave PAW DFT in our DFT code, at 0 K, with no vibrations or spin–orbit coupling. Every run has a cutoff of 330 eV (the middle of its fade, and below the program's default for many elements) and Gaussian smearing of 0.01 eV. r²SCAN relaxed the structures, at its own lattice. The values in HSE06 and a dielectric-dependent r²SCAN hybrid (15.1% exact exchange, which is 1/ε∞ in r²SCAN) are single points on those. Each supercell's energy follows our DFT code's search for lower electronic states, magnetic ones included. The reference is a perfect supercell of 896 atoms with the same length along the line. Forces are under 0.02 eV/Å, at the k-point (¼, ¼, ¼). Charged cells have Kumagai and Oba's correction, with r²SCAN's static permittivity (a mean of 10.0), and the two cells are aligned by the potential at the atoms farthest from the cores. A charge counts only where our own test finds its carriers bound to the defect, and not spread through the cell or along a core. A carrier that only a hybrid's own relaxation would trap is missed.", "search": "At the core the learned potential PET-MAD made 64 relaxations, from unlike sites and from random leaps. At each charge of the main search another learned potential relaxed 44 starts. DFT relaxed 14 structures: the lowest of those and some sites picked for their strain or bonding, and at other charges its own lowest and some with a bond opened. The perfect crystal was searched likewise, with 18 in DFT.", "known_errors": "This kind of calculation missed its small check against measurements. In Si, r²SCAN binds neutral O 44% and neutral B 90% more strongly than measured, and neutral Au 53% more weakly, though measurements average over sites. A weaker check of sites, mostly against images of nitride alloys, passed with 9 of 10: in eight cases in GaN, AlN and diamond (four from one experiment) r²SCAN puts the solute on the observed side of the core, as its size alone would, and in GaN it picks the dislocation that gathers more Al, but not the one that gathers more Mg. Binding energies in other hosts, and the charge levels, are unchecked. In 15 repeats, a cell with 1.8 times the atoms changed r²SCAN's binding by 0.025 eV (3%) on average, and by up to 0.08 eV (20%) for a charged dopant in GaAs. In 5, a longer line changed it by 0.016 eV (1%) on average. In 29 random cases, two searches from different seeds, one twice as wide and neither with exchanges of atoms, gave main values within 0.05 eV in 25. For a vacancy and an interstitial in SiC they differed by 0.6 and 0.7 eV (19 and 66%). In 6 cases the energy at some charge differed by over 0.1 eV, so the other charges and the levels are less sure. On 67 bindings in 14 semiconductors, r²SCAN in VASP differed by 0.024 eV (2%) on average, and at most by 0.18 eV (43%), for Cu in InP. That leaves out five in which VASP ended in another spin state, and those in which it gave no value. In 58 tests of r²SCAN, PBEsol and RPBE on small cells, these settings gave forces within 0.5% of those at 600 eV with the default cores.", "charge": {"at_the_core": 1, "in_the_perfect_crystal": 1}, "binding_energy_eV": {"r²SCAN": 2.34, "HSE06": 2.31, "dielectric-dependent r²SCAN hybrid": 2.39}, "agreement": "All find attraction. They span 0.08 eV, or 3% of their mean size.", "by_charge": {"+3": {"r²SCAN at the core": "not calculated", "r²SCAN in the perfect crystal": "2 Si at 1.86–2.31 Å, 0.0 μB"}, "+2": {"r²SCAN at the core": "2 Si at 1.70–2.08 Å, 1.0 μB, but not stable while the clean core is neutral, so the core itself may hold these carriers", "r²SCAN in the perfect crystal": "2 Si at 1.84–1.91 Å, 1.0 μB"}, "+1": {"r²SCAN at the core": "2 Si at 1.71–2.06 Å, 0.0 μB", "r²SCAN in the perfect crystal": "2 Si at 1.79 Å, 0.0 μB", "binding_eV": {"r²SCAN": 2.34, "HSE06": 2.31}}, "0": {"r²SCAN at the core": "1 Si at 1.64 Å, 1.0 μB", "r²SCAN in the perfect crystal": "1 Si at 1.64 Å, 1.0 μB", "binding_eV": {"r²SCAN": 3.08, "HSE06": 3.06}}, "−1": {"r²SCAN at the core": "1 Si at 1.64 Å, 0.0 μB", "r²SCAN in the perfect crystal": "1 Si at 1.62 Å, 0.0 μB", "binding_eV": {"r²SCAN": 3.62, "HSE06": 3.66}}, "−3": {"r²SCAN at the core": "leaves electrons in a band", "r²SCAN in the perfect crystal": "not calculated"}}, "charge_levels": {"about": "Transitions between the charges that count, in eV above the perfect crystal's valence edge, so with no shallow, hydrogen-like ones. HSE06 has only the charges that r²SCAN makes stable in or near its gap, at the core or in the crystal. The core's are given only within the window in which the clean core stays neutral, as judged by the clean array's bands and by opening a bond to trap two carriers.", "r²SCAN": {"crystal's_gap": 2.61, "in_the_perfect_crystal": {"+3/+1": 0.74, "+1/0": 2.42, "0/−1": 2.6}, "window": [0.48, 2.4], "at_the_core": {"+1/0": 1.67, "0/−1": 2.05}, "binding_eV_with_the_Fermi_level_at_the_window's_ends": [1.82, 3.41]}, "HSE06": {"crystal's_gap": 3.14, "in_the_perfect_crystal": {"+3/+1": 1.12, "+1/0": 2.88, "0/−1": 3.02}, "window": [0.6, 2.91], "at_the_core": {"+1/0": 2.13, "0/−1": 2.42}, "binding_eV_with_the_Fermi_level_at_the_window's_ends": [1.28, 3.55]}}, "by_place": {"about": "r²SCAN's binding at each unlike place that it relaxed, with the charge +1 there and in the perfect crystal. The crystal has hexagonal and cubic sites, and the reference is the lower, so a place of the other sort includes their difference.", "columns": ["x from the core's middle (Å)", "y", "the clean site's volume (% over the crystal's)", "nearest atoms", "binding (eV)"], "rows": [[0.4, -0.6, 2.7, "2 Si at 1.71–2.06 Å", 2.34], [1.1, 0.2, 2.7, "2 Si at 1.70–1.80 Å", 1.41], [-1.0, 0.2, 0.3, "2 Si at 1.72–1.77 Å", 1.2], [2.6, -2.3, 13.0, "2 Si at 1.79–1.81 Å", 0.71], [3.0, 2.9, -4.5, "2 Si at 1.73–1.77 Å", -0.05], [-5.3, -11.0, 0.0, "1 Si at 1.63 Å", -0.06, "between the dislocations"]]}, "structures_in_r²SCAN": {"about": "Of the main states. Atoms are given in Å from the guest, with z along the line, and at the core y normal to (0001). The crystal's nearest neighbours are 1.89 Å apart. A Löwdin charge depends on its basis, and suits only a comparison of the two places.", "clean_core": {"period_ang": 6.16, "in_6.16_ang_of_line": {"rings_of_3_4_5_or_7_atoms": {"5": 4, "7": 8}, "atoms_without_their_four_usual_neighbours": {"Si bonded to 3 C and 1 Si": 4}}, "shortest_and_longest_bonds_ang": {"Si–C": [1.83, 2.04], "Si–Si": [2.33, 2.33]}, "least_and_greatest_bond_angle_deg": [94, 134]}, "at_the_core": {"ang_from_the_core's_middle": 0.7, "side": "away from the extra half-plane (stretched)", "clean_site's_Voronoi_volume_percent_over_the_crystal's": 2.7, "clean_site's_neighbours": {"Si": 4}, "electron's_potential_energy_at_the_clean_site_over_the_far_atoms'_eV": -0.14, "nearest_atoms": "2 Si at 1.71–2.06 Å", "ang_off_its_site": 1.02, "host_atoms_that_moved_over_0.3_bonds": 0, "Lowdin_charge_e": -0.44, "moment_added_to_the_cell_muB": 0.0, "charge_correction_eV": 0.07, "atoms": ["F 0.00 0.00 0.00", "Si -0.02 1.25 1.16", "Si -0.39 -1.75 -1.01", "C -1.06 0.38 2.31", "C -1.39 -2.13 0.50", "Si -0.54 -1.45 2.09", "Si 1.96 1.18 -1.31", "Si -0.42 1.19 -2.32", "C 1.47 -2.05 -1.11", "C 2.77 0.45 0.28", "Si 2.45 -1.43 0.42", "C -0.35 2.95 0.51", "Si 2.11 1.21 1.87", "C 1.41 -1.98 1.98", "Si -2.68 1.14 -1.18"]}, "in_the_perfect_crystal": {"nearest_atoms": "2 Si at 1.79 Å", "ang_off_its_site": 0.87, "host_atoms_that_moved_over_0.3_bonds": 0, "Lowdin_charge_e": -0.42, "moment_added_to_the_cell_muB": 0.0, "charge_correction_eV": 0.08, "atoms": ["F 0.00 0.00 0.00", "Si 0.31 -1.68 0.52", "Si -0.67 1.17 -1.17", "Si -0.40 1.26 2.19", "Si 2.12 1.26 0.76", "C -1.47 -2.06 0.57", "C 1.24 -2.06 -1.00", "C 0.34 0.51 -2.54", "C -2.37 0.51 -0.99", "Si -2.35 -1.39 -0.98", "Si 0.34 -1.39 -2.52", "C -2.21 0.54 2.08", "C 2.92 0.54 -0.87", "C 1.22 -1.96 2.10", "C -0.53 3.01 -0.93"]}}, "run_times": ["r²SCAN relaxation of the host alone in the dipole's cell, with a search for lower electronic states, in our DFT code (896 atoms): 516 s on 32 vCPUs (AMD EPYC).", "a search of a defect's sites and shapes, with the learned potential PET-MAD, 2 runs (896 atoms): 306 to 365 s each on 16 vCPUs (Intel Xeon).", "r²SCAN relaxation of the defect in the dipole's cell, with a search for lower electronic states, in our DFT code, 6 runs (896 atoms): 666 to 4,441 s each on 32 vCPUs (AMD EPYC, Intel Xeon).", "relaxations with a learned potential, and not DFT, 11 runs (896 atoms): 9 to 20 s each on one shared H100.", "r²SCAN relaxation of the defect in the dipole's cell, with a search for lower electronic states, in our DFT code, 8 runs (896 atoms): 35 to 99 s each on one H100.", "r²SCAN relaxation of the host after the guest has left, in the dipole's cell, with a search for lower electronic states, in our DFT code, 8 runs (896 atoms): 35 to 48 s each on one H100.", "HSE06 single point of the defect in the dipole's cell, with a search for lower electronic states, in our DFT code, 4 runs (896 atoms): 62 to 65 s each on one H100.", "HSE06 single point of the host alone in the dipole's cell, with a search for lower electronic states, in our DFT code (896 atoms): 58 s on one H200.", "r²SCAN relaxation of carriers that the clean core traps, in the dipole's cell, with a search for lower electronic states, in our DFT code, 2 runs (896 atoms): 600 to 648 s each on 32 vCPUs (AMD EPYC).", "HSE06 single point of carriers that the clean core traps, in the dipole's cell, with a search for lower electronic states, in our DFT code (896 atoms): 62 s on one H200.", "dielectric-dependent r²SCAN hybrid single point of the defect in the dipole's cell, with a search for lower electronic states, in our DFT code (896 atoms): 86 s on one H100.", "dielectric-dependent r²SCAN hybrid single point of the host alone in the dipole's cell, with a search for lower electronic states, in our DFT code (896 atoms): 86 s on one H100.", "r²SCAN relaxation of the host alone in the perfect supercell, with a search for lower electronic states, in our DFT code (896 atoms): 455 s on 32 vCPUs (AMD EPYC).", "r²SCAN relaxation of the defect in the perfect supercell, with a search for lower electronic states, in our DFT code, 12 runs (896 atoms): 639 to 5,727 s each on 32 vCPUs (AMD EPYC, Intel Xeon).", "r²SCAN relaxation of the defect in the perfect supercell, with a search for lower electronic states, in our DFT code, 6 runs (896 atoms): 36 to 70 s each on one H100.", "HSE06 single point of the defect in the perfect supercell, with a search for lower electronic states, in our DFT code, 4 runs (896 atoms): 61 to 63 s each on one H100.", "HSE06 single point of the host alone in the perfect supercell, with a search for lower electronic states, in our DFT code (896 atoms): 61 s on one H200.", "dielectric-dependent r²SCAN hybrid single point of the defect in the perfect supercell, with a search for lower electronic states, in our DFT code (896 atoms): 89 s on one H100.", "dielectric-dependent r²SCAN hybrid single point of the host alone in the perfect supercell, with a search for lower electronic states, in our DFT code (896 atoms): 88 s on one H100."]}